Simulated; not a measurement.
{"formula": "In2GeSe", "space_group": "I-42d", "property": "point defect", "of": {"defect": "interstitial Ge"}, "method": {"name": "HSE06 supercell at one k-point, with the atoms held where r²SCAN+rVV10 left them after a search in PBEsol, and corrected for its size", "program": "VASP 6.6.1, with our DFT code for the band gap and the permittivities, and pydefect 0.10.1 for the correction", "known_error": "This sort of defect wasn't checked systematically, but donors' levels deeper than 0.1 eV were 0.3 eV from measured ones on average, and anion vacancies' 0.5 eV."}, "notes": ["A shallow level's depth isn't the hybrid's own, since the model takes its mass and permittivity from the study in r²SCAN."], "caution": "Some of these results are doubtful; see the notes after them.", "values": {"host_band_gap_eV": 0.49, "stable_charges": [2, 1, 0], "further_charges_may_be_stable": true, "transition_levels": [{"charges": "+2/+1", "above_valence_band_eV": 0.48, "below_conduction_band_eV": 0.01, "kind": "shallow donor"}, {"charges": "+1/0", "above_valence_band_eV": 0.49, "below_conduction_band_eV": 0.0, "kind": "shallow donor"}]}, "structure": {"cell": {"a": 6.122, "c": 12.458}, "sites": [["In", "8d", 0.2283, 0.25, 0.125], ["Ge", "4a", 0, 0, 0], ["Se", "4b", 0, 0, 0.5]], "relaxed_in": "r²SCAN+rVV10", "starting_structure": "a calculated one from the Alexandria database"}, "ground_state": {"method": "r²SCAN+rVV10", "program": "our DFT code", "energy_above_hull_meV_per_atom": 15, "magnetic_order": "none"}, "notes_on_the_results": {"notes": ["Charges from +4 to 0 were calculated, in a supercell of 48 atoms whose images lie 11.5 Å apart. There, at one mean-value k-point, away from Γ, VASP relaxed 29 defect structures with PBEsol, and then, with r²SCAN+rVV10, the best at each charge that the defect held. A relaxation stops, often at its first step in the second functional, once it is predicted to gain under 4 meV more in the first or 8 meV in the second, and that gain is counted. One that runs out of steps may have up to 50 meV left. The size correction (after Kumagai and Oba) uses a static permittivity of 15.5 to 17.1 by axis, from our DFT code's perturbation theory with r²SCAN. That functional gives this crystal a direct gap of only 0.24 eV, so the permittivity is a rough one, from a coarse k-mesh that avoids the points of high symmetry.", "VASP then ran HSE06 on three of the defect's structures and on the perfect cell, with the atoms held. Those are the states that were stable in r²SCAN or might become so, and the hybrid hasn't tested any other charge. The valence-band top is the perfect cell's highest level, moved by r²SCAN's step from its k-point to the true top, and the gap of 0.5 eV is HSE06's by our DFT code.", "As the Fermi level rises through the gap, the defect's charge goes from +2 to +1, then 0. (+2/+1) is shallow: no deeper state of its electron was found, and a hydrogen-like model with a calculated band mass of 0.053 free-electron masses binds it by roughly 0.011 eV. (+1/0) is shallow: no deeper state of its electron was found, and a hydrogen-like model with a calculated band mass of 0.053 free-electron masses binds it by under 0.01 eV. No negative state was found to be stable in the gap.", "Counting from the valence-band top, the study from r²SCAN+rVV10's energies, in the same gap, has (+2/+1) shallow, about 0.011 eV from the conduction-band bottom by a hydrogen-like model; (+1/0) shallow, under 0.01 eV from the conduction-band bottom by a hydrogen-like model.", "At a charge of +2, it has 2 Ge at 2.64 Å, 2 Se at 2.74 Å and 3 In at 3.03 to 3.20 Å.", "No run was made at a negative charge, since the search stops where PBEsol shows no level of the defect's own for more electrons, so such a state isn't ruled out.", "Only its likeliest places were calculated, so a lower one may have been missed. With so narrow a gap in r²SCAN the bands are far from parabolic, so the band mass is rough, and so is a shallow level's depth. Only the nearest neighbours are listed, so longer bonds may be left out.", "The remaining notes are on the crystal's structure and ground state.", "In r²SCAN+rVV10, a gap as narrow as this crystal's is often half the real one, or less."]}, "run_times": {"this_property": ["Our DFT code, r²SCAN single point, 2 runs (8 atoms): 6 s (36 k-points) and 12 s (200 k-points) on 4 vCPUs (AMD EPYC).", "Our DFT code, r²SCAN single point with band energies, 4 runs (8 atoms): from 7 s (75 k-points, bands at 4 k-points) to 19 s (5×5×5 k-mesh, bands at 70 k-points) on 4 vCPUs, summing to 47 s.", "Our DFT code, HSE06 single point with band energies, 2 runs (8 atoms, 75 k-points): 56 s (bands at 1 k-point) and 68 s (bands at 3 k-points) on 16 vCPUs (AMD EPYC).", "Our DFT code, r²SCAN DFPT permittivity and Born charges with their ground state (8 atoms, 32 k-points): 7.5 min on 4 vCPUs (Intel Xeon 6975P-C).", "Our DFT code, r²SCAN DFPT Γ-point phonons with their ground state (8 atoms, 32 k-points): 12 min on 4 vCPUs (Intel Xeon 6975P-C).", "pydefect, finite-size charge corrections, 25 runs: 2 to 4 s each on 4 vCPUs, summing to 63 s.", "Its runs, timed or not, include those on the perfect crystal, and the semilocal search for the defect's structures."]}}